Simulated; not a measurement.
{"formula": "MoRu3", "space_group": "P-6m2", "property": "surface energy and work function", "of": {"face": "(0 0 0 1)", "terminations": ["Ru, with Ru at 2.12 Å and Mo at 4.35 Å beneath it as cut", "Ru, with Mo at 2.22 Å beneath it as cut"]}, "method": {"name": "r²SCAN on a slab", "program": "dft", "known_error": "In our r²SCAN tests, work functions were 0.2 eV too low on average and up to 0.7 (37 faces of 16 crystals), and five elements' mean surface energies within 21% of measurement; compounds' are untested."}, "notes": ["The surface stress is rough: in our test on one face of a metal, it went from 0.8 to 1.9 N/m with the mesh and the thickness.", "The cut breaks 46.5 Ru–Ru (2.64 Å) bonds per nm², for the two new faces together.", "The slab's two sides differ, so its energy and stress are their means, and any pair of numbers is in the order of the terminations.", "The slab is bare and stoichiometric. A learned potential (PET-OMat) chose its cut and starting positions, from which r²SCAN relaxed it, with its middle held. A reconstruction may have been missed, and no other thickness was tried."], "caution": "The crystal's structure or ground state is in some doubt; see the notes after the results.", "values": {"mean_surface_energy_J_per_m2": 2.44, "work_function_eV": [4.78, 4.58], "mean_tensile_surface_stress_averaged_over_directions_N_per_m": 2.1, "outer_atoms_move_out_from_slab_middle_A": [{"Ru": -0.08}, {"Ru": -0.1}]}, "structure": {"cell": {"a": 2.729, "c": 8.698}, "sites": [["Mo", "1a", 0, 0, 0], ["Ru", "1b", 0, 0, 0.5], ["Ru", "2h", "1/3", "2/3", 0.2559]], "relaxed_in": "r²SCAN", "starting_structure": "an ordered model of a disordered alloy, made by putting other elements into a structure from the Materials Project or the Crystallography Open Database and relaxing it with the learned potential PET-OMat", "slab": {"atoms": 8, "thickness_A": 17.4, "surface_cell": {"a": 2.73, "b": 2.73, "gamma": 120.0}}}, "ground_state": {"method": "r²SCAN", "program": "dft", "energy_above_hull_meV_per_atom": 108, "magnetic_order": "none"}, "notes_on_the_results": {"notes": ["The remaining notes are on the crystal's structure and ground state.", "The crystal lies 108 meV per atom above another structure of this formula, one from the Materials Project in space group P6_3/mmc."]}, "run_times": {"this_property": ["The learned potential PET-OMat, first guess at the structure, which DFT may not use (4 atoms): 7 s on 4 vCPUs (AMD EPYC).", "The learned potential PET-OMat, screening and relaxations of candidate slabs, 3 runs (at most 112 atoms): from 27 s (1 face) to 75 s (14 faces) on 16 vCPUs (Intel Xeon), summing to 2.2 min.", "r²SCAN relaxation in a fixed cell (8 atoms, 196 k-points, cell with vacuum, 4 steps): 17 s on 4 vCPUs (AMD EPYC).", "r²SCAN relaxation in a fixed cell, 3 runs (28 atoms, cell with vacuum): from 39 s (70 k-points, 5 steps) to 1.8 min (56 k-points, 6 steps) on 16 vCPUs (AMD EPYC), summing to 4.1 min.", "r²SCAN single point, 4 runs: from 13 s (4 atoms, 3,200 k-points) to 90 s (4 atoms, 3,480 k-points) on 4 vCPUs (AMD EPYC), summing to 2.9 min.", "r²SCAN single point, 3 runs (28 atoms, cell with vacuum): from 46 s (140 k-points) to 2.6 min (120 k-points) on 16 vCPUs (AMD EPYC), summing to 5.5 min.", "Together these used 3.4 vCPU-hours.", "These runs were for 4 cuts of its faces together."]}}